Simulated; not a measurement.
{"formula": "KMnPO4", "space_group": "P-1", "property": "electric field gradients and quadrupole couplings", "method": {"name": "r²SCAN+U (U = 1.7 eV on Mn)", "program": "dft", "known_error": "In our tests on 74 crystals, none a known magnet or with a U, 83 quadrupole couplings lay typically 10% from the measured ones, but small ones can be far off, and in four salts with nearly degenerate d orbitals Fe's Mössbauer splittings were mostly 1.6 to 3 times too large."}, "notes": ["The gradients are for atoms at rest. Vzz is the tensor's principal value of largest size. A coupling is the size of eQVzz/h, for the isotope's tabulated quadrupole moment Q (Stone, IAEA, INDC(NDS)-0833, 2021). A site's number counts its element's sites in the structure's order.", "The gradients are those of the magnetic state, whose order, uneven filling of the orbitals or slight distortion can give a site a gradient or an asymmetry that the structure's symmetry forbids. Where it makes a site's atoms differ, the largest is given. An NQR line leaves out the hyperfine field of that order, which would split it.", "The remaining notes are on the crystal's structure and ground state.", "In our tests on oxides of divalent Mn or Ni, the gap in r²SCAN with a U was mostly too narrow, by up to 1.8 eV.", "r²SCAN+U can choose the wrong magnetic order, or give one to a crystal that really has none."], "caution": "Some of these results are doubtful; see the notes after them.", "values": {"sites": {"K1": {"Vzz_1e21_V_per_m2": -1.67, "asymmetry": 0.5, "isotope": "39K", "quadrupole_coupling_size_MHz": 2.43, "highest_NQR_line_MHz": 1.27}, "K2": {"Vzz_1e21_V_per_m2": -1.53, "asymmetry": 0.94, "isotope": "39K", "quadrupole_coupling_size_MHz": 2.23, "highest_NQR_line_MHz": 1.27}, "Mn1": {"Vzz_1e21_V_per_m2": -1.75, "asymmetry": 0.65, "Vzz_axis": "at 60° to its shortest bond (to O)", "isotope": "55Mn", "quadrupole_coupling_size_MHz": 14.0, "highest_NQR_line_MHz": 3.92}, "Mn2": {"Vzz_1e21_V_per_m2": -2.41, "asymmetry": 0.29, "Vzz_axis": "at 24° to its shortest bond (to O)", "isotope": "55Mn", "quadrupole_coupling_size_MHz": 19.3, "highest_NQR_line_MHz": 5.68}, "P1": {"Vzz_1e21_V_per_m2": 1.04, "asymmetry": 0.76}, "P2": {"Vzz_1e21_V_per_m2": -0.62, "asymmetry": 0.68}, "O1": {"Vzz_1e21_V_per_m2": 8.31, "asymmetry": 0.27, "isotope": "17O", "quadrupole_coupling_size_MHz": 5.15, "highest_NQR_line_MHz": 1.52}, "O2": {"Vzz_1e21_V_per_m2": 9.0, "asymmetry": 0.13, "isotope": "17O", "quadrupole_coupling_size_MHz": 5.57, "highest_NQR_line_MHz": 1.67}, "O3": {"Vzz_1e21_V_per_m2": 8.43, "asymmetry": 0.31, "isotope": "17O", "quadrupole_coupling_size_MHz": 5.22, "highest_NQR_line_MHz": 1.54}, "O4": {"Vzz_1e21_V_per_m2": 8.83, "asymmetry": 0.15, "isotope": "17O", "quadrupole_coupling_size_MHz": 5.47, "highest_NQR_line_MHz": 1.63}, "O5": {"Vzz_1e21_V_per_m2": 8.18, "asymmetry": 0.32, "isotope": "17O", "quadrupole_coupling_size_MHz": 5.06, "highest_NQR_line_MHz": 1.49}, "O6": {"Vzz_1e21_V_per_m2": 8.69, "asymmetry": 0.27, "isotope": "17O", "quadrupole_coupling_size_MHz": 5.38, "highest_NQR_line_MHz": 1.59}, "O7": {"Vzz_1e21_V_per_m2": 8.82, "asymmetry": 0.23, "isotope": "17O", "quadrupole_coupling_size_MHz": 5.46, "highest_NQR_line_MHz": 1.62}, "O8": {"Vzz_1e21_V_per_m2": 7.55, "asymmetry": 0.27, "isotope": "17O", "quadrupole_coupling_size_MHz": 4.67, "highest_NQR_line_MHz": 1.38}}}, "structure": {"cell": {"a": 5.49, "b": 8.647, "c": 8.846, "alpha": 87.6, "beta": 89.26, "gamma": 87.82}, "sites": [["K", "2i", 0.2175, 0.0079, 0.1702], ["K", "2i", 0.2387, 0.502, 0.3196], ["Mn", "2i", 0.2759, 0.6756, 0.8951], ["Mn", "2i", 0.312, 0.1552, 0.5816], ["P", "2i", 0.2174, 0.7974, 0.5546], ["P", "2i", 0.23, 0.2996, 0.9069], ["O", "2i", -0.0025, 0.7201, 0.4883], ["O", "2i", 0.0392, 0.7413, 0.0627], ["O", "2i", 0.1737, 0.8282, 0.7234], ["O", "2i", 0.2405, 0.4582, 0.8222], ["O", "2i", 0.2641, 0.9531, 0.4667], ["O", "2i", 0.3523, 0.1727, 0.8112], ["O", "2i", 0.3619, 0.3019, 0.0606], ["O", "2i", 0.4491, 0.6941, 0.5328]], "relaxed_in": "r²SCAN+U (U = 1.7 eV on Mn)", "starting_structure": "a calculated one from the Materials Project"}, "ground_state": {"method": "r²SCAN+U", "program": "dft", "energy_above_hull_meV_per_atom": 0, "magnetic_order": "antiferromagnetic"}, "notes_on_the_results": {"notes": ["By Löwdin's projections, Mn1's d orbitals hold 5.23 electrons, and dxy + dx²−y² − (dxz + dyz)/2 − dz² is −0.01, with z along the axis of Vzz; Mn2's d orbitals hold 5.22 electrons, and dxy + dx²−y² − (dxz + dyz)/2 − dz² is −0.01, with z along the axis of Vzz. These counts move charge from anions to cations, so they compare only between sites with like neighbours, and to about 0.03 electron. A positive imbalance makes Vzz more positive, but uneven p orbitals, which aren't counted, often outweigh it.", "Where the asymmetry is near 1, Vzz's sign and axis say little.", "The remaining notes are on the crystal's structure and ground state.", "In rougher runs, whose k-points may differ, another magnetic order has nearly the lowest one's energy, and a gap in r²SCAN+U that is about 0.4 eV narrower."]}, "run_times": {"this_property": ["r²SCAN+U single point with electric field gradients (56 atoms, 60 k-points, spin-polarised): 1.8 min on 16 vCPUs (AMD EPYC).", "r²SCAN+U single point (56 atoms, 60 k-points, spin-polarised): 3.1 min on 16 vCPUs (AMD EPYC).", "Together these used 78 vCPU-minutes."]}}